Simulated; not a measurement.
{"material": "amorphous Al₃₈La₃₈Zr₂₄ oxide", "family": "optical oxide films and glasses", "design": {"base": "Al", "second": "Zr", "second_percent": 24, "third": "La", "third_percent": 38, "fourth": null, "fourth_percent": 0}, "nominal_atomic_percent": {"Al": 14.5, "La": 14.5, "O": 61.83, "Zr": 9.16}, "method": "One cell of this glass, which learned potentials quenched from the melt and DFT then relaxed. One cell's values scatter about the glass's. Springs kept the hot anions from pairing. So fast a quench leaves more disorder than a real glass has, and the composition may really crystallise or unmix. VASP then calculated the cells in r²SCAN+rVV10 at one k-point, without spin. A cell counts as relaxed if no force is over 0.15 eV/Å. A learned potential proposes how the ions follow a strain or a field, and directions in which it slides are pinned. That can leave one cell's modulus a fifth too high. The moduli are Voigt's averages, an upper bound. Neighbours are counted within 1.32 times the cation's usual distance to its three nearest anions, and their means are over the cations. The mean bond length averages each kind of bond's median. The formation energy is from the elements' crystals and molecules, whose runs had their own cutoff and k-meshes, with no correction. The electrons' responses are plain r²SCAN's. The spectrum is of independent electrons on a finer mesh, with the empty bands raised by HSE06's shift. Tauc's line is fitted where α is 30,000 to 200,000 per cm, and no gap is given where it ends well below the cells' lowest transitions. The index is at 633 nm, from ε∞ in a finite field, with that spectrum's dispersion.", "check_against_measurements": {"summary": "Against measurements on dense films and bulk glasses of oxides and oxynitrides, this method's mean error, and its root-mean-square error in a change, were: density 1% low and 5% (45 cases); Young's modulus 18% low and 21% (29 cases); index 1% high and 3% (34 cases); dielectric constant κ 3% low and 37% (76 cases); Tauc gap 13% low and 23% (31 cases, and 1 with no value). Over amorphous materials of all sorts, they were 1% high and 2% for 50 bond lengths, and 1% high and 13% for 53 coordination numbers. No formation energy or thermal conductivity was compared.", "properties": {"density": {"bar": "met", "least_change_taken_as_resolved": "12%"}, "Young's modulus": {"bar": "missed, with an error in a change of 21% (23% among films), against a bar of 11% and 64% for predicting no change", "least_change_taken_as_resolved": "26%"}, "refractive index": {"bar": "missed, with an error in a change of 4.1% among films, against a bar of 3.5% and 19% for predicting no change", "least_change_taken_as_resolved": "7%"}, "dielectric constant κ": {"bar": "missed, with an error in a change of 37% (45% among films), against a bar of 15% and 90% for predicting no change", "least_change_taken_as_resolved": "57%"}, "Tauc gap": {"bar": "missed, with an error in a change of 23%, against a bar of 9% and 39% for predicting no change", "least_change_taken_as_resolved": "26%"}, "mean bond length": {"bar": "missed, with an error in a change of 2.7% among films, against a bar of 2% and 22% for predicting no change", "least_change_taken_as_resolved": "4%"}, "mean coordination number": {"bar": "missed, with an error in a change of 13% (15% among films), against a bar of 10% and 69% for predicting no change", "least_change_taken_as_resolved": "17%"}}}, "known_limit": "In the comparison with measurements, five of nine films with much La or Zr had a calculated κ of 1.6 to 1.8 times the measured one, though two of LaLuO₃ had a third too little. So a rise in κ that comes from adding either may not be real.", "atoms_in_the_cell": {"Al": 15, "La": 15, "O": 63, "Zr": 9}, "density_g_per_cm3": 4.978, "youngs_modulus_gpa": 112.656, "mean_coordination": 5.795, "mean_bond_length_angstrom": 2.205, "formation_energy_ev_per_atom": -3.535, "static_dielectric_constant": 18.305, "refractive_index": 1.941, "tauc_gap_ev": 5.439, "bulk_modulus_gpa": 100.252, "shear_modulus_gpa": 42.91, "electronic_dielectric_constant": 3.665, "hse06_gap_between_levels_at_gamma_ev": 5.082, "failures": [], "structure_from_the_learned_potential": {"cubic_cell_side_angstrom": 11.284, "positions_angstrom": {"Al": [[3.216, 8.083, 6.956], [1.203, 9.755, 8.162], [4.78, 0.526, 0.08], [3.238, 9.516, 3.883], [0.383, 10.449, 5.286], [0.549, 7.475, 6.207], [8.417, 10.712, 4.207], [2.055, 5.212, 0.148], [10.41, 4.604, 6.127], [7.335, 0.864, 9.837], [5.326, 5.898, 7.498], [9.419, 2.32, 0.504], [6.647, 5.843, 4.395], [7.39, 6.589, 1.866], [7.552, 10.181, 7.438]], "La": [[10.523, 7.499, 11.164], [4.537, 7.057, 1.334], [9.639, 7.403, 3.701], [1.848, 1.833, 11.248], [5.912, 8.642, 5.293], [5.981, 8.361, 9.455], [6.368, 3.801, 10.873], [2.28, 9.29, 11.218], [10.023, 4.08, 9.443], [10.281, 11.181, 9.758], [4.242, 0.425, 8.082], [7.997, 3.236, 3.298], [5.049, 3.249, 5.815], [10.911, 10.824, 2.119], [4.065, 3.782, 2.381]], "O": [[0.699, 7.767, 4.515], [2.052, 2.829, 8.853], [8.312, 9.701, 2.769], [5.81, 4.321, 3.783], [7.45, 3.017, 5.552], [7.015, 10.354, 10.156], [4.117, 4.696, 7.896], [5.802, 10.847, 1.179], [1.131, 1.476, 2.655], [2.959, 8.704, 2.359], [7.724, 10.199, 5.695], [4.725, 7.512, 7.548], [7.831, 2.697, 9.241], [3.853, 1.408, 1.294], [9.003, 7.151, 1.498], [1.392, 3.897, 1.148], [8.211, 0.318, 8.245], [0.784, 11.13, 0.199], [9.986, 2.341, 2.156], [6.212, 2.472, 1.783], [5.597, 5.652, 5.832], [1.178, 5.241, 9.87], [10.422, 6.427, 6.266], [1.917, 6.855, 7.149], [0.029, 5.658, 2.783], [2.912, 1.741, 6.415], [3.503, 8.47, 5.281], [3.111, 5.908, 2.826], [10.319, 3.809, 4.596], [10.204, 2.072, 7.75], [0.149, 8.587, 1.962], [1.826, 10.52, 4.227], [5.686, 1.455, 10.184], [0.563, 0.899, 5.618], [6.213, 7.234, 3.255], [10.774, 2.134, 10.655], [4.792, 10.357, 3.873], [9.56, 9.678, 0.125], [3.517, 11.169, 10.336], [9.018, 4.441, 7.243], [7.457, 0.801, 3.66], [6.009, 1.798, 7.34], [6.77, 6.024, 8.491], [8.699, 3.875, 0.174], [4.266, 1.83, 3.978], [8.102, 5.588, 3.312], [0.625, 4.13, 7.008], [0.462, 9.054, 9.562], [10.165, 10.422, 4.422], [9.618, 6.386, 9.212], [2.881, 9.514, 7.898], [1.012, 0.201, 8.4], [3.764, 4.793, 0.11], [5.799, 10.034, 7.56], [1.678, 6.87, 0.612], [7.766, 6.993, 5.539], [8.447, 0.912, 0.013], [1.972, 3.414, 4.124], [6.31, 5.466, 1.073], [6.757, 8.055, 0.592], [4.098, 8.099, 10.628], [0.39, 9.262, 6.649], [8.158, 8.6, 7.964]], "Zr": [[5.599, 0.752, 2.825], [0.302, 3.582, 2.951], [2.262, 1.429, 4.362], [0.896, 1.926, 7.336], [8.079, 2.314, 7.277], [7.646, 9.801, 0.798], [2.135, 4.773, 8.222], [8.516, 6.643, 7.53], [1.491, 7.073, 2.742]]}}, "structure_relaxed_by_dft": {"cubic_cell_side_angstrom": 11.293, "positions_angstrom": {"Al": [[3.222, 8.087, 6.962], [1.209, 9.766, 8.164], [4.795, 0.532, 0.093], [3.252, 9.52, 3.888], [0.389, 10.456, 5.28], [0.549, 7.484, 6.211], [8.425, 10.72, 4.219], [2.051, 5.208, 0.143], [10.423, 4.615, 6.135], [7.337, 0.867, 9.845], [5.327, 5.897, 7.502], [9.418, 2.329, 0.501], [6.656, 5.839, 4.396], [7.392, 6.598, 1.854], [7.547, 10.191, 7.445]], "La": [[10.537, 7.511, 11.163], [4.539, 7.05, 1.335], [9.643, 7.382, 3.713], [1.858, 1.832, 11.25], [5.929, 8.635, 5.296], [5.967, 8.373, 9.456], [6.376, 3.809, 10.869], [2.277, 9.301, 11.234], [10.047, 4.084, 9.444], [10.301, 11.203, 9.771], [4.24, 0.434, 8.103], [8.001, 3.239, 3.308], [5.063, 3.249, 5.825], [10.906, 10.845, 2.117], [4.059, 3.777, 2.38]], "O": [[0.691, 7.764, 4.513], [2.054, 2.831, 8.863], [8.298, 9.72, 2.775], [5.811, 4.329, 3.78], [7.467, 3.049, 5.566], [6.995, 10.371, 10.173], [4.121, 4.688, 7.89], [5.809, 10.86, 1.192], [1.117, 1.475, 2.663], [2.981, 8.707, 2.36], [7.73, 10.195, 5.704], [4.736, 7.516, 7.543], [7.838, 2.696, 9.251], [3.86, 1.425, 1.295], [9.0, 7.186, 1.499], [1.404, 3.893, 1.15], [8.216, 0.31, 8.26], [0.789, 11.142, 0.202], [9.978, 2.348, 2.154], [6.234, 2.465, 1.788], [5.615, 5.653, 5.837], [1.157, 5.228, 9.886], [10.428, 6.436, 6.281], [1.916, 6.865, 7.158], [0.022, 5.666, 2.767], [2.923, 1.737, 6.418], [3.51, 8.471, 5.283], [3.097, 5.906, 2.819], [10.333, 3.83, 4.596], [10.213, 2.061, 7.759], [0.179, 8.615, 1.931], [1.841, 10.529, 4.228], [5.692, 1.465, 10.203], [0.567, 0.895, 5.625], [6.218, 7.24, 3.254], [10.781, 2.135, 10.674], [4.803, 10.368, 3.881], [9.56, 9.696, 0.121], [3.523, 11.186, 10.363], [9.034, 4.442, 7.256], [7.469, 0.811, 3.692], [6.023, 1.803, 7.36], [6.767, 6.021, 8.506], [8.717, 3.894, 0.16], [4.275, 1.834, 3.982], [8.101, 5.593, 3.295], [0.621, 4.131, 7.029], [0.46, 9.064, 9.566], [10.173, 10.429, 4.423], [9.606, 6.388, 9.239], [2.889, 9.521, 7.902], [1.021, 0.203, 8.415], [3.763, 4.782, 0.096], [5.793, 10.052, 7.565], [1.686, 6.868, 0.605], [7.786, 6.98, 5.529], [8.452, 0.921, 0.004], [1.974, 3.408, 4.122], [6.312, 5.463, 1.074], [6.751, 8.046, 0.584], [4.096, 8.112, 10.646], [0.399, 9.273, 6.647], [8.132, 8.597, 7.963]], "Zr": [[5.621, 0.753, 2.844], [0.3, 3.575, 2.948], [2.268, 1.425, 4.37], [0.898, 1.927, 7.344], [8.095, 2.315, 7.291], [7.645, 9.794, 0.801], [2.139, 4.784, 8.231], [8.515, 6.64, 7.544], [1.488, 7.083, 2.737]]}}, "run_times": ["melt and quench on the learned potential PET-MAD-S 1.6 (with VASP's single points, to correct its pressure), 6 runs (97 to 102 atoms): 4,480 to 4,862 s each on 4 vCPUs (Intel Xeon).", "r²SCAN+rVV10 relaxation in VASP, 6 runs (97 to 102 atoms): 376 to 539 s each on 16 vCPUs (AMD EPYC, Intel Xeon).", "r²SCAN response to a field in VASP, 4 runs (97 to 102 atoms): 1,303 to 2,356 s each on 16 vCPUs (AMD EPYC, Intel Xeon).", "r²SCAN+rVV10 force constants in VASP, 4 runs (97 to 102 atoms): 737 to 1,252 s each on 16 vCPUs (AMD EPYC, Intel Xeon).", "r²SCAN+rVV10 elastic constants in VASP, 6 runs (97 to 102 atoms): 822 to 1,809 s each on 16 vCPUs (AMD EPYC, Intel Xeon).", "HSE06 levels in VASP, 4 runs (97 to 102 atoms): 196 to 491 s each on 16 vCPUs (AMD EPYC, Intel Xeon).", "r²SCAN optical spectrum in VASP, 4 runs (97 to 102 atoms): 574 to 1,417 s each on 16 vCPUs (AMD EPYC, Intel Xeon)."]}